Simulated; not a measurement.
{"formula": "K2FeS2F", "space_group": "P-3m1", "property": "magnetic ordering temperature, exchange couplings and magnons", "method": {"name": "r²SCAN linear response, with a classical Monte Carlo", "program": "The DFT code and UppASD 6.0.2", "known_error": "On insulators it came within a fifth of the measured ordering temperature for 10 of 16 in our first test, but within a quarter for only 3 of 11 in a second, where it gave 0.5 to 5 times the measured one."}, "notes": ["These values belong to the calculated collinear order, which may well not be the real one, and another order would have others.", "The spins are turned slightly, with all the electrons free to relax, and the energy is mapped on E = −Σ J e·e over pairs of unit vectors, so a positive J favours parallel spins.", "The response is on a k-mesh of 30 points, with 492 empty bands and a smearing of 0.05 eV.", "The model leaves out anisotropy, which can hold a collinear order against a small gain.", "The Curie–Weiss temperature is much rougher than an ordering temperature, and can have the wrong sign where couplings compete.", "A coupling's neighbours are the number of such pairs that an atom of its first site has, on average.", "With the same couplings, quantum spins S would have mean-field and Curie–Weiss temperatures (S + 1)/S times as large as these classical ones.", "For Cr, Mn, Fe and Ni, r²SCAN's couplings are about 1.1 to 1.7 times too strong (judging by Alaei et al., arXiv:2504.15764). Classical spins order too low, which partly hides that in the temperature.", "The remaining notes are on the crystal's structure and ground state.", "r²SCAN can choose the wrong magnetic order, or give one to a crystal that really has none."], "caution": "Some of these results are doubtful; see the notes after them.", "values": {"neel_temperature_K": null, "mean_field_temperature_K": null, "curie_weiss_temperature_K": -525, "model_keeps_the_order": false, "magnon_bandwidth_meV": null, "mean_spins_with_what_they_induce_μB": {"Fe": 4.72}, "chief_couplings": [{"pair": "Fe–Fe", "distance_Å": 3.7, "neighbours": 6, "spins": "67% opposed", "J_meV": {"from": -20.5, "to": -14.6}}, {"pair": "Fe–Fe", "distance_Å": 6.41, "neighbours": 4, "spins": "half opposed", "J_meV": -3.1}, {"pair": "Fe–Fe", "distance_Å": 6.41, "neighbours": 2, "spins": "parallel", "J_meV": -1.6}, {"pair": "Fe–Fe", "distance_Å": 7.4, "neighbours": 6, "spins": "67% opposed", "J_meV": -2.9}, {"pair": "Fe–Fe", "distance_Å": 9.09, "neighbours": 6, "spins": "33% opposed", "J_meV": -0.06}]}, "structure": {"cell": {"a": 3.699, "c": 20.514}, "sites": [["K", "1a", 0, 0, 0], ["K", "1b", 0, 0, 0.5], ["K", "2d", "1/3", "2/3", 0.1525], ["Fe", "2d", "1/3", "2/3", 0.6737], ["S", "2c", 0, 0, 0.2633], ["S", "2d", "1/3", "2/3", 0.3893], ["F", "2d", "1/3", "2/3", 0.9238]], "relaxed_in": "r²SCAN", "starting_structure": "a calculated one, made by putting other elements into a structure from the Materials Project or the Crystallography Open Database and relaxing it with the learned potential PET-OMat"}, "ground_state": {"method": "r²SCAN", "program": "dft", "energy_above_hull_meV_per_atom": 147, "magnetic_order": "antiferromagnetic"}, "notes_on_the_results": {"notes": ["In this calculation it is an insulator.", "All of one atom's couplings add up to: Fe +46.3 meV. In such a sum each counts as positive where it favours this order. The model fades them out between 7 and 14 Å, and each sum is of the faded ones, though the chief couplings are given whole. Pairs that the crystal's symmetry relates have different couplings in this order, which no Heisenberg model on a rigid lattice would give. One cause may be that the order strains the cell, so that the pairs' lengths differ from those listed by up to 0.06 Å. The couplings are therefore averaged, and then add up to: Fe +34.5 meV. In the model, parallel spins lie 85 meV per spin above this order, with the structure held.", "Cooled in UppASD, the model ends in a spiral or canted state, 4.8 meV per spin below this order. That gain is 21.7% of the cooled state's energy. In that state the Fe–Fe pairs at 3.70 Å that are parallel in this order have a mean cosine of −0.50, and the Fe–Fe pairs at 3.70 Å that are opposed in this order have a mean cosine of −0.50. That is for the averaged couplings. With those that were calculated, a small turn lowers this order's energy.", "In a classical Monte Carlo (UppASD) the cooled state orders at 48 K, against 170 K in mean field. Since that state isn't the collinear order that was calculated, neither of its temperatures is given as a value. Couplings from small turns may not hold so far from the calculated order, so they suggest only that turning some spins would lower it. In one direction its order has next to no stiffness, since its layers or chains are hardly coupled or since couplings cancel, and a lone layer or chain of such spins never quite orders. So the Monte Carlo's figure is only an estimate: the temperature at which the order spreads across the finite sample that was simulated, or across one of its layers. Whether and where the real crystal orders would depend on its anisotropy and on quantum fluctuations, which are left out.", "The remaining notes are on the crystal's structure and ground state.", "In its magnetic order, a distortion strains the crystal by up to 0.6% and shifts atoms by up to 0.03 Å, which is averaged out in the structure that is given.", "Without a U, the gap in r²SCAN of a compound with moments on an open d shell can be several times too narrow."]}, "run_times": {"this_property": ["r²SCAN single point (48 atoms, 25 k-points, spin-polarised, light settings): 21 s on 16 vCPUs (Intel Xeon).", "r²SCAN single point with exchange couplings (48 atoms, 30 k-points, spin-polarised): 12 min on 32 vCPUs (AMD EPYC).", "UppASD, classical Heisenberg Monte Carlo temperature scan with the model's ground state (8 spins and 396 couplings per cell, supercells of some thousands of spins): 62 s on 16 vCPUs (AMD EPYC).", "Together these used 7.0 vCPU-hours."]}}